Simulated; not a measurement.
{"formula": "TiPd", "space_group": "P4/mmm", "property": "magnetic moments under pressure", "method": {"name": "r²SCAN, from cells of slightly less and more volume with the shape and atoms relaxed, at 0 K", "program": "dft", "known_error": "In our tests of r²SCAN on three strongly magnetic metals, the net moment's fall with pressure was within 12% of the measured one in two of them, but three times too small in YFe₂, and in 29 crystals whose d ln m/d ln V was 1 or more, another meta-GGA found no magnetic order in half, and typically differed by a factor of two in the rest."}, "notes": ["The remaining notes are on the crystal's structure and ground state.", "r²SCAN can give a metal moments that are too large, or that the real one lacks, and can choose the wrong order."], "values": {"log_moment_slope_with_log_volume": 1.05, "hydrostatic_bulk_modulus_GPa": 164}, "structure": {"cell": {"a": 2.832, "c": 3.85}, "sites": [["Ti", "1a", 0, 0, 0], ["Pd", "1d", 0.5, 0.5, 0.5]], "relaxed_in": "r²SCAN", "starting_structure": "a calculated one from the Alexandria database"}, "ground_state": {"method": "r²SCAN", "program": "dft", "energy_above_hull_meV_per_atom": 9, "magnetic_order": "antiferromagnetic"}, "notes_on_the_results": {"notes": ["With 2% less and more volume (steps of 0.02 in ln V), and the shape and atoms relaxed, in the same magnetic order, the pressure changes by +3.44 and −3.13 GPa, which is a bulk modulus of 164 GPa. Each 1% of volume changes a by 0.37% and c by 0.26%.", "The integral of the spin density's size, which is 0.41 μB per atom, changes by −2.04% when squeezed and by +2.14% when stretched, so d ln m/d ln V is 1.05.", "The remaining notes are on the crystal's structure and ground state.", "Another structure of this formula, one built by analogy in space group P31m, lies 9 meV per atom below the crystal."]}, "run_times": {"this_property": ["r²SCAN relaxation in a fixed cell, 7 runs (4 atoms, 3,468 k-points, spin-polarised, 1 step): 10 to 23 s each on 16 vCPUs (Intel Xeon), summing to 99 s."]}}